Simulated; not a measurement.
{"formula": "Pb2CoNpO8", "space_group": "Cmmm", "property": "magnetic ground state among collinear orders", "method": {"name": "r²SCAN+U (U = 2.3 eV on Co and 1 eV on Np)", "program": "dft", "known_error": "On oxides and halides with a U in our tests, it told rightly whether a magnet has a net moment or is an antiferromagnet in 158 of 184, missed measured ordered moments by 0.3 μB on average, and gave an order to 10 of 11 that really have none."}, "notes": ["The moments are spins alone, and a site's is that within a sphere whose radius is about 0.4 of its atom's shortest bond.", "A label such as O3 counts that element's sites, in the structure's order.", "The values with spin–orbit coupling rest on a further run, with no atom moved and the spins started along c. All the others leave it out. A small change in an actinide's spin doesn't show that the coupling matters little.", "The moments on neptunium are the spins alone, without the orbital moment, which opposes the spin and is usually as large or larger. The real moments on neptunium, and their order, may be quite different, or they may vanish.", "In our tests on oxides, the gap in r²SCAN with a U missed measured ones by 0.5 eV on average, and was about as often too wide as too narrow."], "caution": "Some of these results are doubtful; see the notes after them.", "values": {"magnetic_order": "antiferromagnetic", "kind_of_order_is_decided_in_this_method": true, "net_moment_μB_per_formula_unit": 0.0, "site_moments_μB": {"Co": [2.61, -2.61], "Np": [1.03, -1.03], "O3": [0.08, -0.08]}, "with_spin_orbit": {"sizes_of_spin_moments_μB": {"Co": 2.61, "Np": 0.96}}, "without_it_on_the_same_k_points": {"sizes_of_spin_moments_μB": {"Co": 2.61, "Np": 1.03}}, "list_of_orders": [{"order": "the ground state's order (spins opposed in all of the Co–Np pairs at 3.25 Å and half of the Co–Co pairs at 5.00 Å)", "energy_meV_per_magnetic_atom": -6.9}, {"order": "spins opposed in half of the Co–Np pairs at 3.25 Å and half of the Co–Co pairs at 5.00 Å", "energy_meV_per_magnetic_atom": -5.2}, {"order": "spins opposed in none of the Co–Np pairs at 3.25 Å and half of the Co–Co pairs at 5.00 Å", "energy_meV_per_magnetic_atom": -4.0}, {"order": "Co opposed to Np (spins opposed in all of the Co–Np pairs at 3.25 Å and none of the Co–Co pairs at 5.00 Å)", "energy_meV_per_magnetic_atom": -0.1}, {"order": "parallel spins", "energy_meV_per_magnetic_atom": 0}]}, "structure": {"cell": {"a": 7.045, "b": 7.092, "c": 6.495}, "sites": [["Pb", "4k", 0, 0, 0.2415], ["Co", "2b", 0.5, 0, 0], ["Np", "2c", 0.5, 0, 0.5], ["O", "4g", 0.2059, 0, 0], ["O", "4h", 0.1933, 0, 0.5], ["O", "8n", 0, 0.3144, 0.2636]], "relaxed_in": "r²SCAN+U (U = 2.3 eV on Co and 1 eV on Np)", "starting_structure": "a calculated one from the Alexandria database"}, "ground_state": {"method": "r²SCAN+U", "program": "dft", "energy_above_hull_meV_per_atom": 60}, "notes_on_the_results": {"notes": ["By their coarse meshes of k-points, the list's energies can be several meV off.", "Spins are opposed in all of the Co–Np pairs at 3.25 Å. The spins form alternating (112) layers, 2.7 Å apart.", "This is the lowest state found from ten collinear starts. The list's distances and energies, per Co or Np atom, are from rougher runs with fewer k-points, on the structure relaxed from parallel spins. With the two compared states relaxed and with the full k-points, this state lies 6.8 meV per Co or Np atom below parallel spins. The list leaves out further states, from −3.1 up.", "The electrons with a U may settle in several states, and this is the lowest that a search found in this cell."]}}